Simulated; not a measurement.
{"formula": "MgPt(BO3)2", "space_group": "R-3", "property": "Seebeck coefficient against doping and temperature", "of": {"carriers": "holes"}, "method": {"name": "Boltzmann equation at a constant relaxation time, on r²SCAN's bands with spin–orbit coupling", "program": "The DFT code and BoltzTraP2 26.3.1", "known_error": "In our only tests with gaps over 1 eV in r²SCAN, on three oxides and TiCoSb, whose gaps reach 2.2 eV, it fell short of all 14 measured coefficients, typically by a third."}, "notes": ["BoltzTraP2 interpolated the bands from 235 k-points that symmetry leaves distinct, and misses further points near the edges by about 1 meV.", "Each mass is that of one parabolic band with as many holes and the same conductivity or Seebeck coefficient.", "The values without an axis are for grains of all orientations side by side.", "While one sign of carrier conducts, the coefficient depends on how the relaxation time changes with energy, and not on its length. The second set of values has scattering in proportion to the density of states, which in doped crystals missed measurements by more, nearly always falling short, and sometimes had the wrong sign.", "Doping only moves the Fermi level in the static crystal's bands, which is crude at 10²¹ per cm³. Phonon drag and polarons are left out, and whether the crystal can be so doped or so heated isn't calculated.", "The remaining notes are on the crystal's structure and ground state.", "In our tests on compounds of Rh, Ir, Pd, Pt or Au with oxygen or a halogen, the gap in r²SCAN was typically 30 to 50% narrower than HSE06's, which may itself be too wide."], "caution": "Some of these results are doubtful; see the notes after them.", "structure": {"cell": {"a": 4.661, "c": 14.709}, "sites": [["Mg", "3a", 0, 0, 0], ["Pt", "3b", 0, 0, 0.5], ["B", "6c", 0, 0, 0.2441], ["O", "18f", 0.0046, 0.2971, 0.2469]], "relaxed_in": "r²SCAN", "starting_structure": "a calculated one, made by putting other elements into a structure from the Materials Project or the Crystallography Open Database and relaxing it with the learned potential PET-OMat"}, "values": {"net_doping_per_cm3": [1e+18, 1e+19, 1e+20, 1e+21], "seebeck_coefficient_microvolt_per_K": {"300 K": [754, 556, 358, 167], "600 K": [817, 619, 421, 223], "900 K": [844, 645, 447, 247]}, "seebeck_coefficient_with_scattering_by_density_of_states_microvolt_per_K": {"300 K": [709, 510, 313, 121], "600 K": [790, 592, 394, 200], "900 K": [846, 648, 450, 256]}, "seebeck_coefficient_by_axis_microvolt_per_K": {"a": {"300 K": [759, 561, 363, 172], "600 K": [826, 628, 429, 232], "900 K": [854, 656, 457, 258]}, "c": {"300 K": [748, 550, 352, 160], "600 K": [805, 607, 409, 210], "900 K": [827, 628, 430, 229]}}, "conductivity_over_relaxation_time_1e18_per_ohm_m_s": {"300 K": [0.0099, 0.099, 0.98, 9.1], "600 K": [0.0067, 0.067, 0.66, 6.2], "900 K": [0.0049, 0.049, 0.49, 4.6]}, "conductivity_over_relaxation_time_by_axis_1e18_per_ohm_m_s": {"a": {"300 K": [0.0083, 0.083, 0.82, 7.7], "600 K": [0.0059, 0.059, 0.58, 5.5], "900 K": [0.0045, 0.045, 0.45, 4.3]}, "c": {"300 K": [0.013, 0.13, 1.3, 12], "600 K": [0.0083, 0.083, 0.82, 7.6], "900 K": [0.0057, 0.057, 0.56, 5.3]}}, "fermi_level_below_the_valence_band_top_eV": {"300 K": [-0.17, -0.11, -0.05, 0.02], "600 K": [-0.4, -0.28, -0.16, -0.03], "900 K": [-0.64, -0.46, -0.28, -0.1]}, "conductivity_mass_in_electron_masses": {"300 K": [2.8, 2.9, 2.9, 3.1], "600 K": [4.2, 4.2, 4.2, 4.5], "900 K": [5.7, 5.7, 5.8, 6.1]}, "seebeck_mass_in_electron_masses": {"300 K": [7.5, 7.5, 7.5, 7.2], "600 K": [6.1, 6.1, 6.1, 5.8], "900 K": [5.0, 5.0, 5.0, 4.8]}, "highest_power_factor_over_relaxation_time_1e10_W_per_m_K2_s": {"300 K": 25, "600 K": 31, "900 K": 28}, "doping_at_that_power_factor_per_cm3": {"300 K": 1e+21, "600 K": 1e+21, "900 K": 1e+21}, "seebeck_coefficient_at_that_power_factor_microvolt_per_K": {"300 K": 170, "600 K": 223, "900 K": 247}, "gap_of_these_bands_eV": 2.78}, "ground_state": {"method": "r²SCAN", "program": "dft", "energy_above_hull_meV_per_atom": 1, "magnetic_order": "none"}, "notes_on_the_results": {"notes": ["The bands have a gap of 2.78 eV, against a gap of 2.75 eV without spin–orbit coupling.", "Within 0.3 eV of their top, the valence bands have maxima at the zone-boundary point k = (0.5, 0, 0.5) (3 valleys). Here k is in the reciprocal axes of the conventional cell. Valleys with a barrier of under 15 meV between them count as one.", "The highest power factor is sought among the dopings of 10¹⁷ to 10²¹ per cm³ that give the coefficient the carriers' own sign, and leave the Fermi level within 0.5 eV of the gap. At 600 and 900 K it is still rising at one of those limits."]}, "run_times": {"this_property": ["r²SCAN+SOC single point with band energies, 2 runs (10 atoms, 100 k-points): 8 s (bands at 78 k-points) and 16 s (bands at 197 k-points) on 16 vCPUs (AMD EPYC).", "BoltzTraP2, band interpolation and Boltzmann transport (10 atoms, 5 bands, 235 irreducible k-points): 4 s on 4 vCPUs (AMD EPYC).", "BoltzTraP2, band interpolation and search for valleys (10 atoms, 5 bands, 235 irreducible k-points): 2 s on 4 vCPUs (AMD EPYC).", "Together these used 6.8 vCPU-minutes."]}}